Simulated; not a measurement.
{"formula": "Rb6Br5F", "space_group": "C2/m", "property": "relaxed structure and formation energy", "method": {"name": "r²SCAN+rVV10", "program": "dft"}, "notes": ["A learned potential took the relaxation's first steps, and DFT finished it. No distortion of lower symmetry was looked for, except any that an order of spins or orbitals brings, so the crystal may be unstable against one.", "The hull is built from a list of measured and predicted phases of these elements, in the same method. Most of those were relaxed by a learned potential and then loosely by DFT, which in a few left the potential's cell as it was.", "A label such as Rb1 counts that element's sites, in the structure's order.", "The formation energy is relative to bcc Rb, solid Br₂ and F₂ molecules.", "Our list of phases has no other structure of this formula, so none was compared.", "The gap of a halide in r²SCAN+rVV10 is typically 25 to 35% too narrow, by our tests."], "values": {"formation_energy_eV_per_atom": -2.097, "energy_above_hull_meV_per_atom": 43, "cohesive_energy_eV_per_atom": 3.2, "band_gap_eV": 4.77, "gap_is_direct": true, "least_direct_gap_eV": 4.77, "density_g_per_cm3": 3.52, "volume_Å3_per_atom": 36.64, "magnetic_order": "none", "dimensions_of_bonding": 3, "is_polar": false, "nearest_neighbours_Å": {"Rb–F": 3.01, "Rb–Br": 3.32}, "neighbours": {"Rb1": "1 F at 3.01 Å and 5 Br (2 at 3.36, 2 at 3.39 and 1 at 3.65 Å) [RbFBr₅ octahedron, angles 84 to 96°]", "Rb2": "1 F at 3.02 Å and 5 Br at 3.32 to 3.53 Å [RbFBr₅ octahedron, angles 84 to 97°]", "Br1": "6 Rb (4 at 3.32 and 2 at 3.65 Å)", "Br2": "6 Rb (2 at 3.33, 2 at 3.39 and 2 at 3.53 Å)", "Br3": "6 Rb (4 at 3.36 and 2 at 3.37 Å)", "F": "6 Rb (2 at 3.01 and 4 at 3.02 Å)"}, "lowest_mixture_of_other_formulas": [{"formula": "RbBr", "space_group": "Pm-3m", "share_of_atoms": 0.833, "formation_energy_eV_per_atom": -1.985, "structure_is_from": "the Materials Project"}, {"formula": "RbF", "space_group": "Fm-3m", "share_of_atoms": 0.167, "formation_energy_eV_per_atom": -2.916, "structure_is_from": "the Materials Project"}], "energy_above_that_mixture_meV_per_atom": 43}, "structure": {"cell": {"a": 8.159, "b": 14.104, "c": 8.118, "beta": 109.74}, "sites": [["Rb", "4i", 0.28, 0, 0.7324], ["Rb", "8j", 0.2268, 0.3492, 0.7299], ["Br", "2a", 0, 0, 0], ["Br", "4g", 0, 0.3238, 0], ["Br", "4h", 0, 0.1649, 0.5], ["F", "2d", 0, 0.5, 0.5]], "relaxed_in": "r²SCAN+rVV10", "before_relaxation": {"source": "a calculated one from the Alexandria database", "space_group": "C2/m", "cell": {"a": 8.351, "b": 14.463, "c": 8.368, "beta": 109.52}, "sites": [["Rb", "4i", 0.2792, 0, 0.7258], ["Rb", "8j", 0.2329, 0.3458, 0.7358], ["Br", "2a", 0, 0, 0], ["Br", "4g", 0, 0.3293, 0], ["Br", "4h", 0, 0.1662, 0.5], ["F", "2d", 0, 0.5, 0.5]]}}, "notes_on_the_results": {"notes": ["The RbBr in the mixture lies 3 meV per atom below its usual form, which is in space group Fm-3m (COD 9009737).", "The relaxed crystal is itself among the listed phases, one from Alexandria.", "No moments survive from a start with parallel spins.", "The band gap is direct, at Γ."], "on_the_method": {"known_error": "On compounds with a large volume per atom in our tests, it missed measured formation enthalpies by 0.06 eV per atom and volumes by 1.7% on average. Its competing phases and elements may have used any of our builds. Put on one zero, their energies agreed within 0.13 meV per atom in nine of ten, but about one magnetic run in fifty ended in another state."}}, "run_times": {"relaxation_and_ground_state": ["The learned potential PET-MAD, first guess at the structure, which DFT may not use (12 atoms): 14 s on 4 vCPUs (AMD EPYC).", "r²SCAN+rVV10 single point (12 atoms, 3×3×3 k-mesh, spin-polarised): 13 s on 4 vCPUs (Intel Xeon).", "r²SCAN+rVV10 relaxation, 2 runs (12 atoms): 10 s (100 k-points, 2 steps) and 11 s (3×3×3 k-mesh, 5 steps) on 16 vCPUs.", "r²SCAN+rVV10 single point with band energies (12 atoms, 3×3×3 k-mesh, bands at 75 k-points): 9 s on 16 vCPUs (Intel Xeon).", "r²SCAN+rVV10 single point with band energies (12 atoms, 3×3×3 k-mesh, bands at 5 k-points): 7 s on 4 vCPUs (Intel Xeon).", "Together these used 10 vCPU-minutes."]}}